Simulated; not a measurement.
{"formula": "CaAuGaAl", "space_group": "Amm2", "property": "optical response and colour of a metal", "method": {"name": "r²SCAN", "program": "dft", "known_error": "In our tests on 21 metals, its reflectance near 633 nm missed the measured one by 4 percentage points in the median, but by 19 to 28 in copper, TiN and AuAl₂, and in an earlier test by 38 in VN."}, "notes": ["The spectrum is that of independent particles, without local fields or spin–orbit coupling. The free electrons' damping isn't calculated, but taken as 0.1 eV. The transitions between bands are smeared by 0.1 eV, and their lifetimes, which would smooth peaks and dips, are left out.", "A reflectance is a flat surface's at normal incidence, and the colour is that of its mirror reflection in daylight. They and ε are means over polarisations. The film is free-standing and has that mean ε, and the sunlight is AM1.5G. The sphere is far smaller than the wavelength, and a value for a range is a mean over photon energy.", "r²SCAN puts the filled d bands of Au too high, so any transitions from them begin too low, in a true metal by some tenths of an eV.", "The lowest plasmon is taken as the first energy at which ε₁ rises through zero with an ε₂ under 2, or under 5 if that zero is sharp. The strongest peak of energy loss can lie far higher. Over 8 eV ε₁ often grazes zero, so the plasmon can be many eV wide, and another zero could have counted. Its energy hasn't been tested against measurement."], "values": {"unscreened_plasma_energy_of_free_electrons_eV": 4.56, "least_unscreened_plasma_energy_over_polarisations_eV": 4.05, "polarisation_of_plasmon_and_onset": "along b", "lowest_plasmon_eV": 13.22, "interband_onset_eV": null, "reflectance_percent": {"450 nm": 58, "550 nm": 56, "633 nm": 56, "650 nm": 55}, "permittivity_at_633_nm": {"ε1": -0.95, "ε2": 25}, "interband_ε2": {"0.5 eV": 32, "0.75 eV": 31, "1 eV": 21, "1.25 eV": 21, "1.5 eV": 23, "2 eV": 24, "3 eV": 15, "5 eV": 5.0}, "plasmonic_quality_−ε1/ε2_at_633_nm": 0.04, "colour_CIELAB": {"L*": 80, "a*": 1, "b*": -1, "C*": 1}, "sunlight_absorbed_by_an_opaque_piece_percent": 41, "daylight_through_a_10_nm_film_percent": 21, "width_of_hyperbolic_range_eV": 0.0, "absorption_of_a_small_sphere_in_water_um2_per_um3": {"400 to 700 nm": 13, "700 to 1350 nm": 6.2}, "mean_interband_ε2_from_800_to_2500_nm": 25}, "structure": {"cell": {"a": 6.902, "b": 4.423, "c": 10.334}, "sites": [["Ca", "2a", 0, 0, 0], ["Ca", "2b", 0.5, 0, 0.159], ["Au", "2a", 0, 0, 0.2843], ["Au", "2b", 0.5, 0, 0.8672], ["Ga", "4c", 0.306, 0, 0.4541], ["Al", "4c", 0.1942, 0, 0.7178]], "relaxed_in": "r²SCAN", "starting_structure": "a calculated one from the Open Quantum Materials Database"}, "ground_state": {"method": "r²SCAN", "program": "dft", "energy_above_hull_meV_per_atom": 53, "magnetic_order": "none"}, "notes_on_the_results": {"notes": ["The free electrons' plasma energy is 4.56 eV (4.0 along a, 5.4 along b and 4.1 along c). The plasmon is given for light polarised along b, where the crystal conducts best. That polarisation's ε₁ first rises through zero at 1.53 eV, but with an ε₂ of 10 that is too damped to count as a plasmon. The lowest zero that is sharp, or has little loss, is the plasmon at 13.22 eV.", "Up to 8 eV, the mean ε₂ of the transitions between bands has a local peak of 25 at 1.8 eV. For light polarised along b, the ε₂ of the transitions between bands is already over 1 at 0.3 eV, the lowest energy that is looked at, so no onset is given. A clear window, in which it stays under 1 just above the plasmon, is looked for only where the plasmon lies under 5 eV.", "At 633 nm, by axis, ε is −5.9 + 26i along a, 6.3 + 14i along b and −3.3 + 34i along c. Depending on the polarisation, it reflects 62% along a, 43% along b and 63% along c, a contrast of 21 points by the unrounded values.", "The absorption of a small sphere of it in water has no strong, clear peak between 0.5 and 5 eV, but rises to 105 μm² per μm³ by 5 eV. The sphere's plasmon needs ε₁ near −3.5 and a small ε₂.", "From 1.66 eV to 2.87 eV, ε₁ is negative for one polarisation and positive for another, and that is the widest of several such stretches. But to count as hyperbolic it has to be larger in size than ε₂ in both, and no such range is 0.05 eV wide. Within that stretch it comes nearest at 2.42 eV, where ε is −6.7 + 17i along a, 6.8 + 17i along b and −7.0 + 22i along c."]}, "run_times": {"this_property": ["r²SCAN single point with independent-particle optics (8 atoms, 480 k-points, 240-point k-mesh for the optics, 102 bands, k·p interpolation between the k-points): 89 s on 4 vCPUs (Intel Xeon)."]}}